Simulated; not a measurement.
{"formula": "SnGe3O8", "space_group": "Immm", "property": "point defect", "of": {"defect": "Ge on Sn's site"}, "method": {"name": "HSE06 supercell at one k-point, with the atoms relaxed from where r²SCAN left them after a search in PBEsol, and corrected for its size", "program": "VASP 6.6.1, with our DFT code for the band gap and the permittivities, and pydefect 0.10.1 for the correction", "known_error": "This sort of defect wasn't checked systematically, but donors' levels deeper than 0.1 eV were 0.3 eV from measured ones on average, and anion vacancies' 0.5 eV; those tests had no relaxation in the hybrid."}, "notes": ["Charges from +2 to −2 were calculated, in a supercell of 96 atoms whose images lie 10.8 Å apart. There, at one mean-value k-point, away from Γ, VASP relaxed 19 defect structures with PBEsol, and then, with r²SCAN, the best at each charge that the defect held. A relaxation stops, often at its first step in the second functional, once it is predicted to gain under 4 meV more in the first or 8 meV in the second, and that gain is counted. One that runs out of steps may have up to 50 meV left. The size correction (after Kumagai and Oba) uses a static permittivity of 10.8 to 19.6 by axis.", "An electron that might trap itself beside it wasn't sought. Only the nearest neighbours are listed, so longer bonds may be left out.", "The remaining notes are on the crystal's structure and ground state.", "The gap of an oxide of Zn, Cd, In or tetravalent Sn in r²SCAN is often half the real one."], "caution": "Some of these results are doubtful; see the notes after them.", "values": {"host_band_gap_eV": 3.3, "stable_charges": [0], "transition_levels": []}, "structure": {"cell": {"a": 5.914, "b": 6.322, "c": 6.424}, "sites": [["Sn", "2a", 0, 0, 0], ["Ge", "2b", 0, 0.5, 0.5], ["Ge", "4f", 0.2527, 0.5, 0], ["O", "4i", 0, 0, 0.3144], ["O", "4j", 0.5, 0, 0.3107], ["O", "8n", 0.2667, 0.1998, 0]], "relaxed_in": "r²SCAN", "starting_structure": "an ordered model of a disordered alloy, made by putting other elements into a structure from the Materials Project or the Crystallography Open Database and relaxing it with the learned potential PET-OMat"}, "ground_state": {"method": "r²SCAN", "program": "our DFT code", "energy_above_hull_meV_per_atom": 42, "magnetic_order": "none"}, "notes_on_the_results": {"notes": ["VASP then relaxed the perfect cell and three of the defect's structures in HSE06, on the same lattice. The perfect cell's atoms hardly moved. The valence-band top is the perfect cell's highest level, moved by r²SCAN's step from its k-point to the true top. The gap of 3.30 eV is HSE06's by our DFT code on r²SCAN's structure, plus the 0.02 eV by which relaxing widened it at the cell's k-point. These values leave out spin–orbit coupling, which hardly changes the ground state's gap.", "With r²SCAN, VASP also ran the states that are stable or nearly so in a larger supercell, of 252 atoms whose images lie 14.1 Å apart, but at a charge of +1, a carrier that was held in the first cell didn't stay localised there. So they all keep the first cell's energies, of which that state's is less sure than usual.", "The defect is neutral at every Fermi level, with no level found in the gap. No positive state was found to be stable in the gap (though the crossing (+1/0) lies only 0.06 eV inside the valence band). No negative state was found to be stable in the gap.", "Counting from the valence-band top, the study from r²SCAN's energies, in HSE06's gap of 3.28 eV on r²SCAN's structure, has (+1/0) at 0.14 eV. That study's energy at a charge of +1 isn't plain r²SCAN's, whose self-interaction tends to spread a carrier. The trapped hole's energy is taken from its orbital, as calculated in the same structure without that carrier. Not all of that study's levels are settled.", "At a charge of 0, it has 6 O at 1.91 Å, where Sn had 6 O at 2.02 Å.", "At a charge of +2 it can rearrange, but the best such structure that was found misses being stable by 0.48 eV where it comes nearest: it has 6 O at 1.78 to 2.04 Å, where Sn had 6 O at 2.02 Å, and lies 0.3 Å off the site, and one O atom has moved 1.0 Å off its site.", "The defect's own relaxation in HSE06 gained 0.05 eV at +2, 0.10 eV at +1 and 0.00 eV at 0.", "HSE06 often makes so wide a gap too narrow, by a few tenths of an eV or, in the widest, by over 2 eV, so levels may lie further from one edge or both than is given, and one just inside the true gap may be missed."]}, "run_times": {"this_property": ["Our DFT code, r²SCAN single point (12 atoms, 72 k-points): 5 s on 4 vCPUs (Intel Xeon 6975P-C).", "Our DFT code, HSE06 single point (12 atoms, 108 k-points): 17 s on 16 vCPUs (AMD EPYC).", "Our DFT code, r²SCAN single point with band energies (12 atoms, 192 k-points, bands at 4 k-points): 6 s on 4 vCPUs (AMD EPYC 9R45).", "Our DFT code, r²SCAN DFPT Γ-point phonons, permittivity and Born charges with their ground state (12 atoms, 5×5×5 k-mesh, further k-points of its own for the field's response): 95 s on 4 vCPUs (Intel Xeon 6975P-C).", "pydefect, finite-size charge corrections, 25 runs: 2 to 9 s each on 4 vCPUs (AMD EPYC), summing to 77 s.", "Its runs, timed or not, include those on the perfect crystal, and the semilocal search for the defect's structures."]}}